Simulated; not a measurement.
{"formula": "Cu2Mn3O8", "space_group": "C2/m", "property": "Bader charges", "method": {"name": "r²SCAN+U (U = 1.7 eV on Mn), with Bader's analysis of the density", "program": "our DFT code", "known_error": "In our tests on over 100 crystals, our DFT code's and VASP's mean charges of an element differed by 0.01 e in the median, and by about 0.3 e at most, in perchlorates, where our DFT code's match a calculation with all the electrons."}, "notes": ["A Bader charge is not an oxidation state: in a salt it's usually smaller, and in an alloy it also counts how the atoms share the space.", "Our own script averages the atoms' charges, and gives any maximum of the density on a bond between two like atoms of a non-metal or metalloid to those atoms.", "The remaining notes are on the crystal's structure and ground state.", "r²SCAN binds monovalent Cu in oxides too weakly against divalent Cu and the metal, by about 0.1 eV for each Cu atom in our test against measurement. So it makes Cu₂O unstable against CuO and Cu, though the real one is stable.", "r²SCAN+U can choose the wrong magnetic order, or give one to a crystal that really has none."], "caution": "The crystal's structure or ground state is in some doubt; see the notes after the results.", "values": {"mean_charges_e": {"Cu": 1.27, "Mn": 1.98, "O": -1.06}, "mean_basin_volumes_Å3": {"Cu": 9.6, "Mn": 6.7, "O": 11.5}}, "structure": {"cell": {"a": 9.599, "b": 5.636, "c": 4.934, "beta": 100.83}, "sites": [["Cu", "4i", 0.2825, 0, 0.9331], ["Mn", "2a", 0, 0, 0], ["Mn", "4h", 0, 0.258, 0.5], ["O", "4i", 0.1006, 0, 0.362], ["O", "4i", 0.3973, 0, 0.6155], ["O", "8j", 0.1193, 0.2283, 0.8639]], "relaxed_in": "r²SCAN+U (U = 1.7 eV on Mn)", "starting_structure": "a measured one from the Crystallography Open Database"}, "ground_state": {"method": "r²SCAN+U", "program": "our DFT code", "energy_above_hull_meV_per_atom": 12, "magnetic_order": "antiferromagnetic", "kind_of_order_is_decided_in_this_method": false}, "notes_on_the_results": {"notes": ["The remaining notes are on the crystal's structure and ground state.", "The magnetic order is undecided, since the states that were compared may fill their orbitals differently.", "The crystal has moments on Cu, which has no U, and in our tests on such compounds the gap in r²SCAN+U was typically a third of HSE06's."]}, "run_times": {"this_property": ["Our DFT code, r²SCAN+U single point with Bader charges (26 atoms, 168 k-points, spin-polarised): 49 s on 16 vCPUs (AMD EPYC)."]}}